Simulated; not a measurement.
{"formula": "TiNbMo2", "space_group": "P4/mmm", "property": "optical response and colour of a metal", "method": {"name": "r²SCAN", "program": "dft", "known_error": "In our tests on 21 metals, its reflectance near 633 nm missed the measured one by 4 percentage points in the median, but by 19 to 28 in copper, TiN and AuAl₂, and in an earlier test by 38 in VN."}, "notes": ["The spectrum is that of independent particles, without local fields or spin–orbit coupling. The free electrons' damping isn't calculated, but taken as 0.1 eV. The transitions between bands are smeared by 0.1 eV, and their lifetimes, which would smooth peaks and dips, are left out.", "A reflectance is a flat surface's at normal incidence, and the colour is that of its mirror reflection in daylight. They and ε are means over polarisations. The film is free-standing and has that mean ε, and the sunlight is AM1.5G. The sphere is far smaller than the wavelength, and a value for a range is a mean over photon energy.", "The lowest plasmon is taken as the first energy at which ε₁ rises through zero with an ε₂ under 2, or under 5 if that zero is sharp. The strongest peak of energy loss can lie far higher. Over 8 eV ε₁ often grazes zero, so the plasmon can be many eV wide, and another zero could have counted. Its energy hasn't been tested against measurement."], "values": {"unscreened_plasma_energy_of_free_electrons_eV": 7.84, "least_unscreened_plasma_energy_over_polarisations_eV": 7.74, "polarisation_of_plasmon_and_onset": "none, as they are those of the mean ε", "lowest_plasmon_eV": 11.07, "interband_onset_eV": null, "reflectance_percent": {"450 nm": 55, "550 nm": 56, "633 nm": 57, "650 nm": 57}, "permittivity_at_633_nm": {"ε1": -2.9, "ε2": 20}, "interband_ε2": {"0.5 eV": 76, "0.75 eV": 44, "1 eV": 30, "1.25 eV": 26, "1.5 eV": 20, "2 eV": 20, "3 eV": 19, "5 eV": 16}, "plasmonic_quality_−ε1/ε2_at_633_nm": 0.14, "colour_CIELAB": {"L*": 79, "a*": 1, "b*": 1, "C*": 1}, "sunlight_absorbed_by_an_opaque_piece_percent": 31, "daylight_through_a_10_nm_film_percent": 21, "width_of_hyperbolic_range_eV": 0.0, "absorption_of_a_small_sphere_in_water_um2_per_um3": {"400 to 700 nm": 12, "700 to 1350 nm": 3.9}, "mean_interband_ε2_from_800_to_2500_nm": 36}, "structure": {"cell": {"a": 4.507, "c": 3.188}, "sites": [["Ti", "1a", 0, 0, 0], ["Nb", "1c", 0.5, 0.5, 0], ["Mo", "2e", 0, 0.5, 0.5]], "relaxed_in": "r²SCAN", "starting_structure": "a calculated one from the Alexandria database"}, "ground_state": {"method": "r²SCAN", "program": "dft", "energy_above_hull_meV_per_atom": 56, "magnetic_order": "none"}, "notes_on_the_results": {"notes": ["The free electrons' plasma energy is 7.84 eV (7.7 across c and 8.0 along c). The mean ε₁ first rises through zero at 2.40 eV, but with an ε₂ of 20 that is too damped to count as a plasmon. The lowest zero that is sharp, or has little loss, is the plasmon at 11.07 eV.", "Up to 8 eV, the mean ε₂ of the transitions between bands has a local peak of 24 at 3.8 eV. It is already over 1 at 0.3 eV, the lowest energy that is looked at, so no onset is given. A clear window, in which it stays under 1 just above the plasmon, is looked for only where the plasmon lies under 5 eV.", "At 633 nm, depending on the polarisation, it reflects 56% across c and 59% along c, a contrast of 3 points.", "The absorption of a small sphere of it in water has no strong, clear peak between 0.5 and 5 eV, but rises to 27 μm² per μm³ by 5 eV. The sphere's plasmon needs ε₁ near −3.5 and a small ε₂.", "From 2.35 eV to 2.78 eV, ε₁ is negative for one polarisation and positive for another, and that is the widest of several such stretches. But to count as hyperbolic it has to be larger in size than ε₂ in both, and no such range is 0.05 eV wide. Within that stretch it comes nearest at 2.44 eV, where ε is 1.6 + 20i across c and −1.6 + 21i along c."]}, "run_times": {"this_property": ["r²SCAN single point with independent-particle optics (4 atoms, 882 k-points, 441-point k-mesh for the optics, 69 bands, k·p interpolation between the k-points): 34 s on 4 vCPUs (Intel Xeon)."]}}